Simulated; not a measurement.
{"formula": "Yb", "space_group": "Fm-3m", "property": "relaxed structure and ground state", "method": {"name": "vdW-DF2", "program": "VASP 6.6.1", "in_general": "The crystal is relaxed with density functional theory in VASP, a plane-wave PAW code, using vdW-DF2, a nonlocal van der Waals functional, with spin. DFT starts from a learned potential's guess (PET-MAD or PET-OMat) where that lies near the starting structure, and from the starting structure too where the guess goes far. A few collinear magnetic orders are tried wherever a moment survives, and the relaxation keeps the starting symmetry unless such an order lowers it. All this is at 0 K, for perfectly ordered crystals, without zero-point energy, spin–orbit coupling or a Hubbard U. VASP gives the energies, forces and stresses, and our own optimiser moves the atoms and the cell, with the stress corrected for the finite cutoff."}, "notes": ["Yb's 4f electrons are in the valence. Functionals often place such levels poorly, and we haven't tested vdW-DF2 on them."], "structure": {"cell": {"a": 5.273}, "sites": [["Yb", "4a", 0, 0, 0]], "relaxed_in": "vdW-DF2", "starting_structure": "a measured one from the Crystallography Open Database", "before_relaxation": {"space_group": "Fm-3m", "cell": {"a": 5.486}, "sites": [["Yb", "4a", 0, 0, 0]]}}, "values": {"volume_Å3_per_atom": 36.65, "density_g_per_cm3": 7.84, "formation_energy_eV_per_atom": 0.0, "band_gap_eV": 0.0, "magnetic_order": "none"}, "measured": ["Measured at an unlisted temperature: a = 5.486 Å (Spedding et al., Acta Crystallographica, 1956; COD 9010997). The relaxed volume is 11.2% smaller."], "notes_on_the_results": {"notes": ["Relaxed Yb: space group Fm-3m, 1 atom in the primitive cell, 36.65 Å³ per atom, 7.84 g/cm³", "Neighbours: Yb has 12 Yb at 3.73 Å [cuboctahedron].", "DFT ends in this structure both from the starting structure and from a learned potential's guess.", "Formation energy: 0.000 eV per atom, from fcc Yb (space group Fm-3m).", "Magnetism: no moments. No lower state came from starting with parallel spins.", "Band gap (vdW-DF2): none, or under 0.05 eV, as the valence and conduction bands touch or nearly do. They are at most 0.02 eV apart, and the search goes no further. The density of states at the Fermi level, averaged over about 0.1 eV, is 0.82 per eV per atom."]}, "run_times": {"this_calculation": ["VASP, vdW-DF2 single point, 6 runs (1 atom): from 19 s (5×5×5 k-mesh, spin-polarised, light settings) to 39 s (12×12×12 k-mesh) on 16 vCPUs, summing to 2.7 min.", "The learned potential PET-OMat, finite-difference Hessian to precondition DFT's relaxation, 4 runs (1 atom): 4 to 5 s each on 4 vCPUs (AMD EPYC), summing to 17 s.", "VASP, vdW-DF2 relaxation, 4 runs (1 atom): from 37 s (6×6×6 k-mesh, 3 steps) to 68 s (6×6×6 k-mesh, 5 steps) on 16 vCPUs (AMD EPYC), summing to 3.5 min.", "VASP, vdW-DF2 single point with band energies (1 atom, 11×11×11 k-mesh, bands at 110 k-points): 40 s on 16 vCPUs (AMD EPYC).", "Together these used 1.9 vCPU-hours."]}}